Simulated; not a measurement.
{"formula": "K2HfS3", "space_group": "Cmcm", "property": "spin–orbit splittings at the band edges", "method": {"name": "r²SCAN with spin–orbit coupling", "program": "dft", "known_error": "In our tests on 11 semiconductors with no atom heavier than tellurium, r²SCAN's split-off energies were typically 5% under the measured ones (in Carrier and Wei, arXiv:cond-mat/0403409), while its gaps are usually too narrow, and its spin splittings have had only one test against measurement (Sakano et al., arXiv:1205.3005)."}, "notes": ["The bands, and so the gap, were made self-consistent with spin–orbit coupling, with no atom moved.", "The crystal has an inversion, which with time reversal keeps every level twofold, so no band's spins are split.", "Coordinates of k are in the reciprocal axes of the conventional cell.", "The remaining notes are on the crystal's structure and ground state.", "The gap in r²SCAN+rVV10 is typically 20 to 30% too narrow, by our tests."], "structure": {"cell": {"a": 11.838, "b": 8.383, "c": 6.769}, "sites": [["K", "8g", 0.1607, 0.1646, 0.25], ["Hf", "4c", 0, 0.5875, 0.25], ["S", "4c", 0, 0.8642, 0.25], ["S", "8e", 0.3563, 0, 0]], "relaxed_in": "r²SCAN+rVV10", "starting_structure": "a calculated one from the Open Quantum Materials Database"}, "values": {"r²SCAN_gap_without_the_coupling_eV": 2.13, "r²SCAN_gap_with_the_coupling_eV": 2.13, "valence_top_at": "zone-boundary point k = (1, 0, 0)", "conduction_bottom_at": "zone-boundary point k = (1, 0, 0)", "valence_spin_splitting_meV": 0, "valence_spin_splitting_coefficient_α_eV_Å": 0, "conduction_spin_splitting_meV": 0, "conduction_spin_splitting_coefficient_α_eV_Å": 0}, "ground_state": {"method": "r²SCAN+rVV10", "program": "dft", "energy_above_hull_meV_per_atom": 20, "magnetic_order": "none"}, "notes_on_the_results": {"notes": ["Without the coupling, neither edge is a threefold level that lies clear of the other bands, so no split-off energy is given.", "The remaining notes are on the crystal's structure and ground state.", "The crystal lies 20 meV per atom above another structure of this formula, one built by analogy with a form of K₂HfO₃, in space group P6_3/mcm."]}, "run_times": {"this_property": ["r²SCAN single point, 2 runs (12 atoms): 5 s (36 k-points) and 16 s (144 k-points) on 4 vCPUs (Intel Xeon).", "r²SCAN single point with band energies (12 atoms, 36 k-points, bands at 58 k-points): 9 s on 16 vCPUs (Intel Xeon).", "r²SCAN single point with band energies (12 atoms, 36 k-points, bands at 20 k-points): 26 s on 4 vCPUs (Intel Xeon).", "r²SCAN+SOC single point with band energies (12 atoms, 36 k-points, with a search for the band edges over many further k-points): 19 s on 16 vCPUs (Intel Xeon).", "Together these used 11 vCPU-minutes."]}}